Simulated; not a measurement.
{"formula": "Rb2NaNiF6", "space_group": "I4/mmm", "property": "shifts of the vibrations at Γ with pressure", "method": {"name": "harmonic modes at Γ, from force constants by displacements in r²SCAN+U, in cells with 2% less and more volume, with the shape and atoms relaxed, in the same magnetic order", "program": "The DFT code, with our own scripts for the modes and their slopes", "known_error": "We haven't tested a magnet's slopes against measurement, but in 14 insulators without moments, half of 62 measured slopes, all under 10 cm⁻¹ per GPa, were met within 0.4."}, "notes": ["A Grüneisen parameter is −d ln ν/d ln V, and a slope is that times the frequency over the bulk modulus, both at zero pressure and 0 K.", "A line whose frequency is imaginary or zero is given no shift.", "In our tests, two codes' Grüneisen parameters differed by up to 0.15 for lines above 170 cm⁻¹, and mostly by up to 0.4 for those from 90 to 150, and none under 90 was compared. For a line near 90 cm⁻¹ that pressure softens fast, they were −5.9 and −4.4.", "Polar modes are taken at their transverse frequencies.", "A negative frequency is an imaginary one.", "Wavevectors q are in the reciprocal axes of the conventional cell.", "The remaining notes are on the crystal's structure and ground state.", "In our tests on five chlorides and bromides, the gap in r²SCAN with a U was up to 1.5 eV too narrow. We have tested no fluoride, whose gap may be several eV too narrow.", "r²SCAN+U can choose the wrong magnetic order, or give one to a crystal that really has none.", "With a U, an order of the d orbitals can distort a crystal far more than it really does."], "caution": "Some of these results are doubtful; see the notes after them.", "structure": {"cell": {"a": 5.941, "c": 8.189}, "sites": [["Rb", "4d", 0, 0.5, 0.25], ["Na", "2a", 0, 0, 0], ["Ni", "2b", 0, 0, 0.5], ["F", "4e", 0, 0, 0.2813], ["F", "8h", 0.2702, 0.2702, 0]], "relaxed_in": "r²SCAN+U (U = 2.4 eV on Ni)", "starting_structure": "a calculated one from the Materials Project"}, "values": {"highest_mode_slope_cm-1_per_GPa": null, "highest_mode_gruneisen_parameter": null, "least_gruneisen_parameter_of_modes_from_50_cm-1": null, "modes": [{"frequency_cm-1": -43, "symmetry": "B2g", "allowed_in": "Raman", "gruneisen_parameter": null, "slope_cm-1_per_GPa": null, "kinetic_energy_and_motion": "F 100%; stretches Ni–F antisymmetrically"}, {"frequency_cm-1": 97, "symmetry": "Eg", "allowed_in": "Raman", "gruneisen_parameter": null, "slope_cm-1_per_GPa": null, "kinetic_energy_and_motion": "Rb 99%"}, {"frequency_cm-1": 99, "symmetry": "B1g", "allowed_in": "Raman", "gruneisen_parameter": null, "slope_cm-1_per_GPa": null, "kinetic_energy_and_motion": "Rb 100%"}, {"frequency_cm-1": 108, "symmetry": "Eg", "allowed_in": "Raman", "gruneisen_parameter": null, "slope_cm-1_per_GPa": null, "kinetic_energy_and_motion": "F 99%; turns NiF₆ groups"}, {"frequency_cm-1": 116, "symmetry": "A2g", "allowed_in": "neither Raman nor infrared", "gruneisen_parameter": null, "slope_cm-1_per_GPa": null, "kinetic_energy_and_motion": "F 100%; turns NiF₆ groups"}, {"frequency_cm-1": 117, "symmetry": "A2u", "allowed_in": "infrared", "gruneisen_parameter": null, "slope_cm-1_per_GPa": null, "kinetic_energy_and_motion": "Rb 53%, F 26%, Ni 16%"}, {"frequency_cm-1": 119, "symmetry": "Eu", "allowed_in": "infrared", "gruneisen_parameter": null, "slope_cm-1_per_GPa": null, "kinetic_energy_and_motion": "Rb 53%, F 26%, Ni 16%"}, {"frequency_cm-1": 200, "symmetry": "A2u", "allowed_in": "infrared", "gruneisen_parameter": null, "slope_cm-1_per_GPa": null, "kinetic_energy_and_motion": "Na 87%"}, {"frequency_cm-1": 210, "symmetry": "B1u", "allowed_in": "neither Raman nor infrared", "gruneisen_parameter": null, "slope_cm-1_per_GPa": null, "kinetic_energy_and_motion": "F 100%; bends NiF₆ groups"}, {"frequency_cm-1": 212, "symmetry": "Eu", "allowed_in": "infrared", "gruneisen_parameter": null, "slope_cm-1_per_GPa": null, "kinetic_energy_and_motion": "F 53%, Na 47%"}, {"frequency_cm-1": 220, "symmetry": "Eu", "allowed_in": "infrared", "gruneisen_parameter": null, "slope_cm-1_per_GPa": null, "kinetic_energy_and_motion": "F 58%, Na 39%; bends NiF₆ groups"}, {"frequency_cm-1": 251, "symmetry": "B1g", "allowed_in": "Raman", "gruneisen_parameter": null, "slope_cm-1_per_GPa": null, "kinetic_energy_and_motion": "F 100%; bends NiF₆ groups"}, {"frequency_cm-1": 270, "symmetry": "Eg", "allowed_in": "Raman", "gruneisen_parameter": null, "slope_cm-1_per_GPa": null, "kinetic_energy_and_motion": "F 100%; bends NiF₆ groups"}, {"frequency_cm-1": 291, "symmetry": "A2u", "allowed_in": "infrared", "gruneisen_parameter": null, "slope_cm-1_per_GPa": null, "kinetic_energy_and_motion": "F 74%, Ni 24%; bends NiF₆ groups"}, {"frequency_cm-1": 321, "symmetry": "Eu", "allowed_in": "infrared", "gruneisen_parameter": null, "slope_cm-1_per_GPa": null, "kinetic_energy_and_motion": "F 73%, Ni 23%; bends NiF₆ groups"}, {"frequency_cm-1": 444, "symmetry": "A1g", "allowed_in": "Raman", "gruneisen_parameter": null, "slope_cm-1_per_GPa": null, "kinetic_energy_and_motion": "F 100%; stretches Ni–F"}, {"frequency_cm-1": 457, "symmetry": "Eu", "allowed_in": "infrared", "gruneisen_parameter": null, "slope_cm-1_per_GPa": null, "kinetic_energy_and_motion": "F 58%, Ni 41%; stretches Ni–F antisymmetrically"}, {"frequency_cm-1": 543, "symmetry": "A1g", "allowed_in": "Raman", "gruneisen_parameter": null, "slope_cm-1_per_GPa": null, "kinetic_energy_and_motion": "F 100%; stretches Ni–F"}, {"frequency_cm-1": 611, "symmetry": "A2u", "allowed_in": "infrared", "gruneisen_parameter": null, "slope_cm-1_per_GPa": null, "kinetic_energy_and_motion": "F 57%, Ni 43%; stretches Ni–F antisymmetrically"}], "bulk_modulus_GPa": 49, "percent_change_of_axes_for_1_percent_of_volume": {"a": 0.31, "c": 0.37}}, "ground_state": {"method": "r²SCAN+U", "program": "dft", "energy_above_hull_meV_per_atom": 0, "magnetic_order": "ferromagnetic", "kind_of_order_is_decided_in_this_method": false}, "notes_on_the_results": {"notes": ["An imaginary frequency means that in r²SCAN+U the crystal would distort along that vibration. Moving the atoms along the vibration at 43i cm⁻¹ would lower the space group to Fmmm.", "No shift counts as a value, since the structure is unstable as calculated.", "Its harmonic spectrum, by frozen waves, has a mode of 71i cm⁻¹ at the zone-boundary point q = (0, 0, 1), so the crystal may distort at 0 K, and all of this is for the undistorted structure.", "The remaining notes are on the crystal's structure and ground state.", "The crystal's relaxation began in space group Fm-3m with 10 atoms in the primitive cell, and didn't keep that symmetry.", "The magnetic order is undecided, since the lowest states are too close to rank with confidence.", "The gap depends on the order: in r²SCAN+U and on the same k-points, another state, with opposed spins and no net moment, has a gap that is 0.23 eV wider."]}, "run_times": {"this_property": ["r²SCAN+U relaxation in a fixed cell, 5 runs (10 atoms, 7×7×7 k-mesh, spin-polarised): from 10 s (1 step) to 20 s (4 steps) on 16 vCPUs (AMD EPYC), summing to 76 s.", "r²SCAN+U finite-difference Γ-point phonons with their ground state, 3 runs (10 atoms, 144 k-points, spin-polarised): 89 s to 2.7 min each on 16 vCPUs, summing to 6.8 min.", "Together these used 2.1 vCPU-hours."]}}